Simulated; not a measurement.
{"formula": "TaNiGe", "space_group": "Pnma", "property": "surface energy and work function", "of": {"face": "(2 1 0)", "termination": "Ge, with Ta at 0.24 Å beneath it as cut"}, "method": {"name": "r²SCAN on a slab", "program": "dft", "known_error": "In our r²SCAN tests, work functions were 0.2 eV too low on average and up to 0.7 (37 faces of 16 crystals), and five elements' mean surface energies within 21% of measurement; compounds' are untested."}, "notes": ["The slab has no spin, so any moment that Ni would take up at the face is left out.", "The surface stress is rough: in our test on one face of a metal, it went from 0.8 to 1.9 N/m with the mesh and the thickness.", "The cut breaks 17.2 Ta–Ni (2.82 to 2.85 Å), 11.5 Ni–Ge (2.32 to 2.38 Å), 11.5 Ta–Ge (2.69 to 2.71 Å) and 8.6 Ta–Ta (3.15 to 3.30 Å) bonds per nm², for the two new faces together.", "The slab is bare and stoichiometric. A learned potential (PET-OMat) chose its cut and starting positions, from which r²SCAN relaxed it. A reconstruction may have been missed, and no other thickness was tried.", "The values leave out spin–orbit coupling."], "values": {"surface_energy_J_per_m2": 1.97, "work_function_eV": 4.6, "tensile_surface_stress_averaged_over_directions_N_per_m": 3.5, "outer_atoms_move_out_from_slab_middle_A": {"Ge": 0.07}}, "structure": {"cell": {"a": 6.26, "b": 3.746, "c": 7.15}, "sites": [["Ta", "4c", 0.0146, 0.25, 0.1763], ["Ni", "4c", 0.1636, 0.25, 0.5738], ["Ge", "4c", 0.2857, 0.25, 0.8866]], "relaxed_in": "r²SCAN", "starting_structure": "a calculated one from the Materials Project", "slab": {"atoms": 60, "thickness_A": 12.0, "surface_cell": {"a": 7.15, "b": 9.76, "gamma": 90.0}}}, "ground_state": {"method": "r²SCAN", "program": "dft", "energy_above_hull_meV_per_atom": 0, "magnetic_order": "none"}, "run_times": {"this_property": ["The learned potential PET-OMat, first guess at the structure, which DFT may not use (12 atoms): 9 s on 4 vCPUs (Intel Xeon).", "The learned potential PET-OMat, screening and relaxations of candidate slabs, 3 runs (at most 112 atoms): from 39 s (1 face) to 2.8 min (14 faces) on 16 vCPUs (Intel Xeon), summing to 4.3 min.", "r²SCAN relaxation in a fixed cell (60 atoms, 24 k-points, cell with vacuum, 6 steps): 2.7 min on 16 vCPUs (Intel Xeon).", "r²SCAN single point (60 atoms, 48 k-points, cell with vacuum): 5 s on one H100 GPU.", "r²SCAN single point (12 atoms, 1,296 k-points): 5.0 min on 4 vCPUs (AMD EPYC 7R43).", "r²SCAN relaxation in a fixed cell, 2 runs (cell with vacuum, 7 steps): 55 s (24 atoms, 60 k-points) and 3.0 min (48 atoms, 30 k-points) on 16 vCPUs (Intel Xeon).", "r²SCAN single point, 4 runs: from 33 s (12 atoms, 1,350 k-points) to 2.7 min (48 atoms, 64 k-points, cell with vacuum) on 16 vCPUs (Intel Xeon), summing to 5.6 min.", "Together these used 4.8 vCPU-hours and 5 s of an H100.", "These runs were for 3 cuts of its faces together."]}}